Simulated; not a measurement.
{"film": "amorphous In₂O₃", "defect": "an added H₂ molecule", "series": "H₂ molecules in amorphous In₂O₃, from site to site", "method": "Plane-wave PAW DFT in our DFT code, at the one k-point (¼, ¼, ¼) and at the film's own fixed lattice. r²SCAN found the structures, with the middle of a smooth cutoff at 330 eV in the searches and then at 540 eV. HSE06, DD-PBE0 and HISS are single points at those structures, at 510 eV. DD-PBE0 has 1/ε∞ = 0.243 of exact exchange, by the film's calculated ε∞, and HISS is a double range-separated hybrid. An even number of electrons was relaxed without spin, and then tested for a lower magnetic state in r²SCAN, but in the hybrids only at saddles with a narrow gap. \"HSE06, relaxed\" is no single point, but has each structure converged again in HSE06. At each charge DFT relaxed starting structures about the site, and for a full shell that stayed there a learned potential proposed more. The lowest form at the site was taken, which needn't be the lowest in the cell. Where hops were searched, it then settled, step by step, into any lower minimum that it reaches with its electrons kept, either over less than 0.2 eV or, if that minimum is no hop away, by a way no higher than its lowest hop. Values are for the settled form unless they say otherwise. Only intact H₂ was searched, and a split pair may lie lower. Its turning is treated as a harmonic vibration, which is crude in a wide void. A formation energy has the Fermi level at the conduction edge, counts O from ½O₂ and H from ½H₂ at rest, and has Kumagai and Oba's correction for a charge's images. A level (q/q′) is the Fermi level at which those charges tie. Levels are counted from the same method's conduction edge in the perfect cell, with its atoms at rest, so a negative one is in the gap and a positive one in the band. That edge is at Γ, from a 2×2×2 mesh. Electrons that spread over more than a quarter of the atoms are the band's, and give no value. Atoms' shares and charges, lengths and harmonic wavenumbers are r²SCAN's. A free energy adds the ideal gas and three modes for each atom that comes or goes, and no other change in the film's vibrations or edges. To see whether the glass itself had relaxed, each full shell's form was undone, with any missing O put back in the best of up to 25 holes. A form one hop away wasn't, and may include such a gain. It's the end of one of the lowest few hops, and others may end lower. In, Ga and Zn count as bonded to O within 2.65, 2.35 and 2.5 Å, and to H within 2.45, 2.2 and 2.25. A bond to O is broken or made if it passes that by 0.15 Å on both sides. Coordinates are in Å from the O, the vacant site, the H or the middle of two H.", "film's_making": "The film is modelled by 7 cubic, periodic and stoichiometric cells of 180 atoms, with no surface and no hydrogen of their own. A learned potential cooled each from a melt, at 30 K/ps from 1,900 to 700 K, at no pressure. Most compositions were cooled more slowly, but those like this one then tend to crystallise. 5 more of this film's cells were dropped for beginning to crystallise. r²SCAN relaxed the cells to zero pressure, though a cube keeps a shear stress of about 1 GPa, and aged them: it put a vacancy (neutral, and +2) or a proton at each O, or a hydride beside each metal atom, relaxed, undid that and relaxed again, and kept any form that was over 0.04 eV lower with no O–O or metal–metal bond. A wider search can still find lower ones. A sputtered or ALD film isn't made so, and its structure may differ.", "known_errors": "At 34 sites r²SCAN's search was repeated with twice the effort and another seed. Of their 60 forms, 49 kept their energy within 0.05 eV. Seven came out lower, by up to 0.4 eV (about 30% of r²SCAN's gap), and four higher, by up to 0.75. Forms in five compositions were relaxed again in cells eight times as large, in r²SCAN at the lower cutoff and with no new search. Some bare vacancies then gave their electrons to the band, and fell by 0.4 to 1.5 eV (30% of r²SCAN's gap or more), so the small cell can hold forms that a film wouldn't. They were all three neutral ones whose filled level lay within 0.3 eV of the conduction edge, three of 13 from there to 0.7, and seven of nine at +1 within 0.6, but none of 13 deeper forms. With electrons kept at the defect, 39 levels moved by 0.05 eV (root mean square; 4% of that gap), and 81 formation energies by 0.06, but 20 others, in which more than five atoms move over 0.5 Å, by 0.18 (15%). At the same structures, 16 r²SCAN levels differed in VASP by 0.04 eV, and 40 formation energies by 0.07 (root mean squares; 3 and 5% of the gap). From each method's conduction edge, 29 levels lay on average 0.57 eV higher in r²SCAN than in the RPA with G₀W₀'s edge, and 0.40 higher in HSE06 (19 and 14% of G₀W₀'s gap). DD-PBE0's and HISS's differed from the RPA's by 2 and 5% of it (root mean squares), though their gaps are 17% wider.", "lab_check": "We found no measured energy of H₂ in such a film, so that is unchecked. In crystalline ZnO, r²SCAN's harmonic H–H stretch was 1.4% under the one that measured lines imply.", "cell": {"atoms": "In72 O108", "side_Å": 13.46, "film's_density_g/cm³": 6.77}, "site": "cell 1, site 159, an O that was chosen beside its cell's widest void", "cell's_gap_eV": {"r²SCAN": 1.18, "HSE06": 2.13, "DD-PBE0": 2.75, "HISS": 3.08, "HSE06, relaxed": 2.22}, "charges": [{"charge": "0", "starting_structures": "33, of which 6 went to another place or bonding", "hydrogen_is": "H₂", "hydrogen": [{"nearest_O_Å": 2.204, "other_H_Å": 0.751, "Bader_charge_e": 0.02}, {"nearest_O_Å": 2.333, "other_H_Å": 0.751, "Bader_charge_e": -0.04}], "from_the_chosen_site_Å": 2.42, "film's_change": {"furthest_move": "In by 0.55 Å", "move_over_0.5_Å": "1 In", "bonds_broken": "1 In–O", "bonds_made": "1 In–O"}, "atoms_within_3.5_Å_xyz": "H 0.33 0.04 -0.18; H -0.33 -0.04 0.18; O 1.86 -0.98 -1.39; O -2.34 -1.15 -0.22; O 0.67 1.51 2.14; In 1.83 -0.25 1.99; O 0.95 2.66 -0.66; O -1.28 0.00 -2.68; In -0.43 2.83 0.85; In -1.45 -2.10 1.76; In -2.76 0.76 -1.26; In 1.14 -2.86 -0.60; In 0.74 -0.52 -3.01; O 0.06 -1.15 2.95; O -2.14 2.36 -0.20; O 2.11 -2.15 1.14", "H's_wavenumbers_cm⁻¹": [4230, 631, 518, 427, 343, 192], "formation_energy_eV": {"r²SCAN": 0.12, "HSE06": 0.21, "DD-PBE0": 0.21, "HISS": 0.14, "HSE06, relaxed": 0.23}, "to_add_for_a_free_energy_eV": {"for its H, against 0.05 bar of H₂": {"100 °C": 0.59, "250 °C": 0.79, "400 °C": 0.99}}}], "note_on_the_runs": "A run of rough relaxations has up to four, with the time of all and the steps of the longest.", "run_times": ["rough r²SCAN relaxations of a search, in our DFT code, 12 runs (180 to 182 atoms): 8 to 29 s each on one H200.", "relaxations with a learned potential, and not DFT (182 atoms): 10 s on one shared H100.", "r²SCAN relaxation and single point, in our DFT code, 3 runs (180 to 182 atoms): 11 to 13 s each on one H200.", "single points in HSE06, DD-PBE0, HISS, with the search for lower states, in our DFT code, 2 runs (180 to 182 atoms): 41 to 45 s each on one H200.", "HSE06 relaxation and single point, in our DFT code, 2 runs (180 to 182 atoms): 22 to 29 s each on one H200.", "r²SCAN force constants by finite differences, in our DFT code (182 atoms): 15 s on one H200.", "the molecule H₂ in each method, in our DFT code (2 atoms): 69 s on one H200.", "single points in r²SCAN, HSE06, DD-PBE0, HISS, with the search for lower states, in our DFT code (180 atoms): 135 s on one H200.", "single points in HSE06, with the search for lower states, in our DFT code (180 atoms): 39 s on one H200."]}